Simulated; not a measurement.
{"formula": "LaCu2F8", "space_group": "C2", "property": "orbital make-up of the electronic states", "method": {"name": "r²SCAN, with Löwdin's projections of the states", "program": "our DFT code", "known_error": "In our tests on 61 crystals, our DFT code and VASP agreed within 0.05 eV on a centre and 1 point on a share nine times in ten, but another choice of orbitals often changes a share by 10 to 60% of itself, and typically moves a centre by 0.1 eV, or by 0.3 for an early metal's d and 0.7 for a metal's p."}, "notes": ["Our DFT code projects the states on free atoms' orbitals, made orthogonal by Löwdin's method, and our own script averages over energy, so counts and shares are approximate.", "A shell's centre is the mean energy of the middle 80% of its filled states, over all its element's atoms, and its marks are the means around their 10% and 90% points. Its count includes its share of the bonds, so a formally empty shell has one too.", "What a shell has below the lowest energy that is counted, as in the 2s bands of N, O and F, is left out, so its count can be short.", "Energies are from the Fermi level, and states are counted down to −12 eV. A shell may have gaps between its marks, so its centre is a mean and needn't be a level. Weight in a distant band can pull a mark far out, and the centre too.", "Densities of states are of both spins, and are converged to about 5%, except beside narrow peaks and in dips. Those at the Fermi level are averaged over about 0.1 eV, so beside a steep edge they take in its tail.", "The rest of the states lies in shells that aren't named, such as most elements' outer s, or in no orbital, as between the atoms. Most metals' empty p shells aren't projected on, so their neighbours' counts and shares take in part of that weight.", "The d shell of La is wide enough to take in part of the neighbours' states, so its weight in the filled states and at the Fermi level can be too high.", "The f shell of La is empty in the free atom, so its count is mixed in from other states, and its weight in the filled states and at the Fermi level depends much on the projection.", "The remaining notes are on the crystal's structure and ground state.", "Without a U, r²SCAN can turn an insulating oxide or halide with moments into a metal.", "r²SCAN can give a metal moments that are too large, or that the real one lacks, and can choose the wrong order."], "caution": "The crystal's structure or ground state is in some doubt; see the notes after the results.", "structure": {"cell": {"a": 11.664, "b": 4.696, "c": 5.449, "beta": 107.34}, "sites": [["La", "2a", 0, 0, 0], ["Cu", "4c", 0.245, 0.0725, 0.7406], ["F", "4c", 0.093, 0.2082, 0.7108], ["F", "4c", 0.0981, 0.4367, 0.1945], ["F", "4c", 0.1861, 0.9106, 0.3925], ["F", "4c", 0.1888, 0.7661, 0.9247]], "relaxed_in": "r²SCAN", "starting_structure": "a calculated one from the Alexandria database"}, "values": {"filled_shells": {"La 5d": {"electrons_per_atom": 0.8, "centre_eV": -4.24, "lower_mark_eV": -6.0, "upper_mark_eV": -2.3}, "La 4f": {"electrons_per_atom": 0.2, "centre_eV": -3.47, "lower_mark_eV": -5.5, "upper_mark_eV": -1.9}, "Cu 3d": {"electrons_per_atom": 8.9, "centre_eV": -3.37, "lower_mark_eV": -5.9, "upper_mark_eV": -1.4}, "F 2p": {"electrons_per_atom": 5.6, "centre_eV": -3.71, "lower_mark_eV": -5.8, "upper_mark_eV": -1.9}}, "states_at_the_fermi_level_per_eV_per_atom": 0.17, "mean_states_per_eV_per_atom_in_ranges_from_the_fermi_level": {"−1.5 to 0 eV": 0.19, "−0.3 to 0 eV": 0.23, "0 to 0.3 eV": 0.13, "0 to 1.5 eV": 0.18}, "shares_at_the_fermi_level_percent": {"Cu 3d": 70, "F 2p": 26, "the rest": 3}, "states_at_the_fermi_level_per_eV_per_atom_of_its_element": {"La 5d": 0.007, "La 4f": 0.003, "Cu 3d": 0.65, "F 2p": 0.06}}, "ground_state": {"method": "r²SCAN", "program": "our DFT code", "energy_above_hull_meV_per_atom": 55, "magnetic_order": "ferromagnetic", "kind_of_order_is_decided_in_this_method": false}, "notes_on_the_results": {"notes": ["Within 1.5 eV of the Fermi level the density of states, per eV and atom and averaged over about 0.1 eV, is highest (0.45) at −1.15 eV. Unaveraged, it is under 0.002, as in a gap or a very light band, from about −0.97 to −0.52 eV.", "The remaining notes are on the crystal's structure and ground state.", "The crystal's relaxation began in space group I222 with 11 atoms in the primitive cell, and didn't keep that symmetry.", "The magnetic order is undecided, since the lowest states are too close to rank with confidence.", "The ground state's Fermi level lies about 0.5 eV above a gap of about 0.4 eV, with 1 electron between them for every 11 atoms."]}, "run_times": {"this_property": ["Our DFT code, r²SCAN single point with density of states (22 atoms, 256 k-points, 1,575-point k-mesh for the density of states, spin-polarised): 10 min on 16 vCPUs (Intel Xeon)."]}}